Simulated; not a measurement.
{"formula": "Er6NiI10", "space_group": "P-1", "property": "band gap", "method": {"name": "HSE06, without phonons or spin–orbit coupling, but for the values that name the coupling", "program": "our DFT code", "known_error": "In our tests on eight compounds of Cr, Fe, Co or Ni without moments, HSE06's gap was always wider than the measured one, by 0.5 to 2.3 eV, about as much as it lay above plain r²SCAN's."}, "notes": ["Real 4f levels can lie within the gap, and absorb light below it.", "Coordinates of k are in the reciprocal axes of the conventional cell.", "The remaining notes are on the crystal's structure and ground state.", "Er is calculated as trivalent, with its 4f electrons held in the core, so their moment and levels are left out. Its PAW file is pslibrary's, regenerated with an added f projector that was set by agreement with VASP.", "The ground state's values with spin–orbit coupling are our DFT code's without it, plus the changes that VASP finds in r²SCAN, since our DFT code can't add it with our PAW files that hold 4f electrons in the core."], "structure": {"cell": {"a": 7.492, "b": 9.408, "c": 9.416, "alpha": 107.38, "beta": 97.07, "gamma": 104.99}, "sites": [["Er", "2i", 0.0286, 0.7184, 0.9153], ["Er", "2i", 0.1114, 0.0388, 0.7622], ["Er", "2i", 0.3432, 0.1226, 0.1625], ["Ni", "1a", 0, 0, 0], ["I", "2i", 0.0874, 0.3745, 0.8147], ["I", "2i", 0.2182, 0.7359, 0.6456], ["I", "2i", 0.2671, 0.0907, 0.4681], ["I", "2i", 0.3612, 0.4596, 0.277], ["I", "2i", 0.452, 0.8103, 0.0948]], "relaxed_in": "r²SCAN+rVV10", "starting_structure": "a calculated one from the Materials Project"}, "values": {"band_gap_eV": 1.0, "gap_type": "indirect", "valence_top_at": "zone-boundary point k = (0.5, 0, −0.5)", "conduction_bottom_at": "zone-boundary point k = (0, 0, 0.5)", "least_direct_gap_eV": 1.13, "least_direct_gap_at": "zone-boundary point k = (0, 0, 0.5)", "band_gap_with_spin_orbit_eV": 0.98, "least_direct_gap_with_spin_orbit_eV": 1.1}, "ground_state": {"method": "r²SCAN+rVV10", "program": "our DFT code", "energy_above_hull_meV_per_atom": 0, "band_gap_eV": 0.72, "band_gap_with_spin_orbit_eV": 0.7, "magnetic_order_without_4f_moments": "none"}, "notes_on_the_results": {"notes": ["The gap with spin–orbit coupling is HSE06's, less the 0.02 eV that the coupling takes from the gap in VASP's r²SCAN on this structure. That is only an estimate. The least direct gap with it is estimated in the same way. The coupling can't be added in our DFT code, since our PAW files with 4f electrons in the core are only scalar-relativistic."]}, "run_times": {"this_property": ["Our DFT code, HSE06 single point with band energies (17 atoms, 18 k-points, bands at 8 k-points): 7.9 min on 32 vCPUs (AMD EPYC).", "Our DFT code, HSE06 single point (17 atoms, 18 k-points): 2.5 min on 32 vCPUs (AMD EPYC).", "Together these used 5.6 vCPU-hours."]}}